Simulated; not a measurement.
{"formula": "MoMnFeAl", "space_group": "P4mm", "property": "relaxed structure and formation energy", "method": {"name": "r²SCAN", "program": "dft", "known_error": "On magnetic metals in our tests, it missed measured formation enthalpies by 0.08 eV per atom and volumes by 2% on average. Its competing phases and elements may have used any of our builds. Put on one zero, their energies agreed within 0.13 meV per atom in nine of ten, but about one magnetic run in fifty ended in another state."}, "notes": ["A learned potential took the relaxation's first steps, and DFT finished it. No distortion of lower symmetry was looked for, except any that an order of spins or orbitals brings, so the crystal may be unstable against one.", "The hull is built from a list of measured and predicted phases of these elements, in the same method. Most of those were relaxed by a learned potential and then loosely by DFT, which in a few left the potential's cell as it was.", "In our tests the cohesive energies of 22 transition metals missed by 0.4 eV per atom on average, and a compound carries its elements' errors in proportion.", "The states at the Fermi level are averaged over about 0.1 eV.", "Our list of phases has no other structure of this formula, so none was compared.", "r²SCAN puts the magnetic metals Cr, Fe and Co too low in energy beside many of their compounds, so one that has been made can seem unstable, most of all where that element is among its competing phases. In our tests, the formation energies of CoSb, Co₂P, Zr₂Co, HfCo₂, FeGe, FeSi and Cr₃Si lay about 0.1 to 0.2 eV per atom above measured ones, but those of Pt's alloys with Cr or Fe (CrPt₃, FePt, FePt₃ and Fe₃Pt) lay about as far below.", "r²SCAN can give a metal moments that are too large, or that the real one lacks, and can choose the wrong order."], "caution": "Some of these results are doubtful; see the notes after them.", "structure": {"cell": {"a": 3.03, "c": 6.005}, "sites": [["Mo", "1a", 0, 0, 0], ["Mn", "1b", 0.5, 0.5, 0.2621], ["Fe", "1b", 0.5, 0.5, 0.7619], ["Al", "1a", 0, 0, 0.5229]], "relaxed_in": "r²SCAN", "before_relaxation": {"source": "a calculated one from the Alexandria database", "space_group": "P4mm", "cell": {"a": 2.956, "c": 5.804}, "sites": [["Mo", "1a", 0, 0, 0], ["Mn", "1b", 0.5, 0.5, 0.2366], ["Fe", "1b", 0.5, 0.5, 0.7405], ["Al", "1a", 0, 0, 0.4953]]}}, "values": {"formation_energy_eV_per_atom": -0.039, "energy_above_hull_meV_per_atom": 171, "cohesive_energy_eV_per_atom": 4.32, "band_gap_eV": 0.0, "states_at_fermi_level_per_eV_per_atom": 0.69, "unenhanced_sommerfeld_coefficient_mJ_per_K2_per_mol_of_atoms": 1.63, "density_g_per_cm3": 7.04, "volume_Å3_per_atom": 13.78, "magnetic_order": "antiferromagnetic", "kind_of_order_is_decided_in_this_method": true, "net_moment_μB_per_formula_unit": 0.0, "dimensions_of_bonding": 3, "is_polar": true, "nearest_neighbours_Å": {"Fe–Al": 2.58, "Mo–Fe": 2.58, "Mn–Al": 2.65}, "neighbours": {"Mo": "4 Fe at 2.58 Å, 4 Mn at 2.66 Å, 1 Al at 2.87 Å and 4 Mo at 3.03 Å", "Mn": "4 Al at 2.65 Å, 4 Mo at 2.66 Å, 2 Fe at 3.00 Å and 4 Mn at 3.03 Å", "Fe": "4 Mo at 2.58 Å, 4 Al at 2.58 Å, 2 Mn at 3.00 Å and 4 Fe at 3.03 Å", "Al": "4 Fe at 2.58 Å, 4 Mn at 2.65 Å, 1 Mo at 2.87 Å and 4 Al at 3.03 Å"}, "lowest_mixture_of_other_formulas": [{"formula": "Fe3Al", "space_group": "R-3m", "share_of_atoms": 0.333, "formation_energy_eV_per_atom": -0.188, "structure_is_from": "our own calculations"}, {"formula": "Mn3Al", "space_group": "I4/mmm", "share_of_atoms": 0.333, "formation_energy_eV_per_atom": -0.186, "structure_is_from": "our own calculations"}, {"formula": "Mo3Al", "space_group": "Pm-3n", "share_of_atoms": 0.333, "formation_energy_eV_per_atom": -0.257, "structure_is_from": "the Materials Project"}], "energy_above_that_mixture_meV_per_atom": 171}, "notes_on_the_results": {"notes": ["The formation energy is relative to bcc Mo, antiferromagnetic δ-Mn (lower in r²SCAN than its usual form), ferromagnetic bcc Fe and fcc Al.", "In its magnetic order, a distortion shifts atoms by up to 0.03 Å, which is averaged out in the structure that is given."]}, "run_times": {"relaxation_and_ground_state": ["The learned potential PET-OMat, first guess at the structure, which DFT may not use (4 atoms): 6 s on 4 vCPUs (AMD EPYC).", "r²SCAN single point, 2 runs (4 atoms, spin-polarised): 14 s (192 k-points) and 42 s (810 k-points, light settings) on 4 vCPUs (Intel Xeon).", "r²SCAN relaxation (4 atoms, 810 k-points, spin-polarised, 8 steps): 37 s on 4 vCPUs (Intel Xeon).", "r²SCAN relaxation, 6 runs (spin-polarised): from 14 s (8 atoms, 400 k-points, 2 steps) to 66 s (16 atoms, 200 k-points, 6 steps) on 16 vCPUs, summing to 3.5 min.", "r²SCAN single point, 15 runs (spin-polarised, light settings): from 9 s (4 atoms, 784 k-points) to 40 s (8 atoms, 400 k-points) on 4 vCPUs (Intel Xeon), summing to 5.3 min.", "r²SCAN single point, 6 runs (spin-polarised): from 19 s (16 atoms, 256 k-points, light settings) to 2.7 min (16 atoms, 1,024 k-points) on 16 vCPUs (Intel Xeon), summing to 5.8 min.", "r²SCAN single point with band energies (16 atoms, 1,024 k-points, bands at 205 k-points, spin-polarised): 2.6 min on 16 vCPUs (Intel Xeon).", "Together these used 3.6 vCPU-hours."]}}